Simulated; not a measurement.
{"material": "amorphous As₁₇Ge₆Se₅₆Te₂₁", "family": "selector and phase-change alloys", "design": {"base": "Se", "second": "Te", "second_percent": 21, "third": "Ge", "third_percent": 6, "fourth": "As", "fourth_percent": 17}, "nominal_atomic_percent": {"As": 17.0, "Ge": 6.0, "Se": 56.0, "Te": 21.0}, "method": "One cell of this glass, which learned potentials quenched from the melt and DFT then relaxed. One cell's values scatter about the glass's. The melts were cooled under a load, which was chosen to bring six trial glasses near their measured densities. So fast a quench leaves more disorder than a real glass has, and the composition may really crystallise or unmix. VASP then calculated the cells in r²SCAN+rVV10 at one k-point, without spin. A cell counts as relaxed if no force is over 0.15 eV/Å. A learned potential proposes how the ions follow a strain or a field, and directions in which it slides are pinned. That can leave one cell's modulus a fifth too high. The moduli are Voigt's averages, an upper bound. Neighbours are counted within 0.4 Å of the sum of their covalent radii but not across four-membered rings, and their means are over the atoms. The mean bond length averages each kind of bond's median. The formation energy is from the elements' crystals and molecules, whose runs had their own cutoff and k-meshes, with no correction. The electrons' responses are plain r²SCAN's. The spectrum is of independent electrons on a finer mesh, with the empty bands raised by HSE06's shift. Tauc's line is fitted where α is 100,000 to 400,000 per cm. The index is at 1550 nm, from that spectrum alone. The index leaves out the defects' absorption, below the Tauc gap or under 0.25 eV in r²SCAN. A nearly gapless cell's index can be a fifth from the others'.", "check_against_measurements": {"summary": "Against measurements on chalcogenide films and glasses, this method's mean error, and its root-mean-square error in a change, were: density 3% low and 4% (32 cases, and 1 with no value); Young's modulus 14% low and 20% (32 cases); index 7% high and 11% (18 cases); dielectric constant κ 4% high and 24% (8 cases, and 2 with no value); Tauc gap 22% low and 29% (27 cases). Over amorphous materials of all sorts, they were 1% high and 2% for 50 bond lengths, and 1% high and 13% for 53 coordination numbers. Between like materials the Tauc gap did no better than predicting no change. There were too few cases to judge dielectric constant κ. No formation energy or thermal conductivity was compared.", "properties": {"density": {"bar": "met", "least_change_taken_as_resolved": "10%"}, "Young's modulus": {"bar": "missed, with an error in a change of 20%, against a bar of 13% and 44% for predicting no change", "least_change_taken_as_resolved": "22%"}, "refractive index": {"bar": "missed, with an error in a change of 11%, against a bar of 3.5% and 22% for predicting no change", "least_change_taken_as_resolved": "13%"}, "mean bond length": {"bar": "missed, with an error in a change of 2.7% among films, against a bar of 2% and 22% for predicting no change", "least_change_taken_as_resolved": "4%"}, "mean coordination number": {"bar": "missed, with an error in a change of 13% (15% among films), against a bar of 10% and 69% for predicting no change", "least_change_taken_as_resolved": "17%"}}, "failed": {"Tauc gap, between like materials": "an error in a change of 29%, against a bar of 9% and 24% for predicting no change"}}, "atoms_in_the_cell": {"As": 16, "Ge": 6, "Se": 54, "Te": 20}, "density_g_per_cm3": 4.772, "youngs_modulus_gpa": 19.563, "mean_coordination": 2.312, "mean_bond_length_angstrom": 2.479, "formation_energy_ev_per_atom": -0.014, "static_dielectric_constant": 13.737, "refractive_index": 3.152, "tauc_gap_ev": 1.08, "bulk_modulus_gpa": 15.478, "shear_modulus_gpa": 7.586, "electronic_dielectric_constant": 9.607, "hse06_gap_between_levels_at_gamma_ev": 0.749, "failures": [], "structure_from_the_learned_potential": {"cubic_cell_side_angstrom": 14.34, "positions_angstrom": {"As": [[7.184, 6.464, 1.318], [9.174, 6.762, 5.907], [6.689, 11.433, 3.036], [5.156, 11.028, 7.587], [11.258, 11.788, 7.287], [5.523, 7.72, 6.342], [7.146, 4.568, 12.394], [7.424, 13.992, 0.943], [8.972, 0.506, 8.697], [1.186, 4.492, 6.952], [1.417, 12.042, 3.31], [12.618, 0.625, 0.663], [4.77, 2.925, 6.826], [6.235, 1.888, 10.432], [2.319, 2.41, 0.414], [0.017, 10.035, 7.748]], "Ge": [[0.592, 1.414, 8.991], [2.001, 12.968, 6.726], [2.898, 1.922, 11.731], [10.411, 3.582, 13.478], [8.77, 12.784, 5.936], [7.352, 3.705, 9.165]], "Se": [[2.279, 11.744, 12.503], [3.27, 4.205, 1.76], [12.434, 7.43, 10.578], [3.051, 11.876, 8.542], [1.786, 3.724, 12.811], [11.263, 13.215, 13.985], [12.378, 3.495, 12.166], [1.667, 14.115, 2.075], [11.982, 9.516, 7.678], [7.631, 8.585, 5.598], [8.571, 10.453, 11.342], [2.79, 3.037, 3.754], [9.314, 7.271, 8.263], [4.869, 2.216, 4.492], [3.219, 12.917, 4.689], [0.386, 13.822, 0.145], [6.808, 4.664, 2.89], [5.349, 12.915, 1.684], [4.382, 9.727, 5.684], [6.903, 4.026, 6.835], [9.079, 1.695, 13.039], [11.075, 7.351, 1.147], [13.593, 9.221, 3.274], [12.082, 14.235, 2.893], [1.36, 0.287, 10.938], [5.689, 5.922, 13.78], [12.239, 5.027, 4.738], [4.124, 1.171, 13.611], [0.759, 3.784, 9.258], [3.56, 5.052, 6.963], [6.928, 5.738, 10.292], [6.536, 0.393, 8.56], [1.93, 1.003, 7.051], [10.882, 8.159, 4.874], [9.576, 2.866, 9.211], [4.139, 2.898, 9.971], [2.661, 10.649, 1.806], [5.507, 9.249, 9.152], [8.136, 3.156, 1.493], [10.562, 11.723, 4.876], [9.221, 5.592, 13.015], [5.532, 7.94, 2.269], [8.061, 1.164, 2.746], [9.602, 8.047, 2.848], [0.314, 6.599, 7.816], [0.77, 8.273, 6.188], [14.238, 11.916, 6.243], [11.003, 3.742, 1.482], [6.673, 12.991, 4.915], [8.921, 11.604, 8.017], [7.859, 12.572, 12.106], [9.403, 0.699, 6.363], [12.712, 0.628, 8.65], [8.68, 12.144, 1.846]], "Te": [[12.916, 12.808, 10.072], [7.264, 8.815, 12.801], [4.584, 10.177, 12.762], [2.675, 7.532, 13.675], [13.613, 4.072, 0.967], [13.068, 5.968, 12.758], [1.692, 8.439, 2.683], [5.436, 12.493, 11.402], [10.992, 0.2, 11.822], [0.106, 8.66, 13.657], [12.407, 2.731, 6.025], [12.7, 10.969, 1.742], [3.098, 8.228, 9.174], [0.02, 5.245, 3.439], [11.247, 9.496, 14.137], [4.551, 6.469, 4.162], [13.833, 1.165, 4.285], [0.459, 10.368, 11.487], [11.171, 5.745, 9.162], [3.074, 6.389, 11.149]]}}, "structure_relaxed_by_dft": {"cubic_cell_side_angstrom": 14.327, "positions_angstrom": {"As": [[6.883, 6.425, 1.48], [9.215, 6.81, 5.738], [6.653, 11.471, 2.834], [5.194, 10.883, 7.735], [11.282, 11.883, 7.192], [5.431, 7.525, 6.493], [7.138, 4.496, 12.561], [7.258, 14.196, 0.92], [9.106, 0.446, 8.679], [1.055, 4.352, 7.037], [1.401, 11.976, 3.346], [12.84, 0.732, 0.323], [4.737, 2.607, 6.875], [6.172, 1.87, 10.663], [2.28, 2.28, 0.456], [14.179, 9.856, 7.903]], "Ge": [[0.449, 1.296, 8.943], [2.014, 12.862, 6.778], [2.755, 1.793, 11.704], [10.526, 3.819, 13.55], [8.795, 12.927, 5.733], [7.284, 3.601, 9.288]], "Se": [[3.202, 12.036, 12.76], [3.313, 4.004, 1.834], [12.367, 7.643, 10.306], [3.212, 12.066, 8.644], [1.786, 3.64, 12.857], [11.458, 13.319, 13.718], [12.332, 3.863, 11.995], [1.637, 14.083, 2.165], [11.789, 9.545, 7.547], [7.423, 8.417, 5.503], [8.553, 9.622, 10.824], [2.769, 2.827, 3.814], [9.112, 7.182, 8.131], [4.857, 2.007, 4.526], [3.238, 12.762, 4.751], [0.557, 13.694, 0.131], [6.8, 4.671, 3.113], [5.203, 13.051, 1.686], [4.309, 9.587, 5.886], [6.791, 3.908, 6.973], [9.2, 1.887, 13.324], [10.957, 7.609, 1.059], [13.571, 9.033, 3.208], [11.998, 0.146, 2.488], [1.096, 0.208, 10.956], [5.481, 5.627, 13.927], [12.385, 5.43, 4.625], [4.092, 1.079, 13.532], [0.661, 3.636, 9.33], [3.481, 4.714, 7.058], [6.897, 5.642, 10.416], [6.681, 0.079, 9.096], [1.77, 0.925, 6.985], [10.584, 8.585, 4.755], [9.524, 2.759, 9.402], [4.046, 2.659, 9.916], [2.594, 10.645, 1.77], [5.232, 9.239, 9.457], [8.213, 3.279, 1.684], [10.69, 12.104, 4.673], [9.075, 5.714, 13.335], [5.149, 7.768, 2.51], [7.973, 1.226, 2.81], [9.372, 8.234, 2.714], [0.293, 6.452, 8.048], [0.587, 8.12, 6.352], [14.287, 11.697, 6.326], [11.334, 4.008, 1.498], [6.686, 13.032, 4.711], [8.898, 11.679, 7.768], [8.834, 11.831, 11.611], [9.029, 0.914, 6.335], [12.57, 0.592, 8.427], [8.545, 12.245, 1.528]], "Te": [[12.479, 12.866, 9.953], [7.208, 8.505, 12.669], [5.533, 10.581, 13.526], [2.694, 7.586, 13.587], [13.813, 4.394, 0.869], [13.156, 6.28, 12.467], [1.745, 8.381, 2.641], [6.372, 12.465, 11.555], [10.747, 0.415, 11.707], [0.376, 9.064, 13.23], [11.949, 3.007, 5.601], [12.792, 10.977, 1.902], [2.974, 7.967, 8.998], [0.264, 5.295, 3.467], [11.252, 9.785, 14.145], [4.307, 6.233, 4.438], [13.525, 1.323, 4.184], [1.636, 10.715, 11.357], [10.917, 5.783, 9.236], [3.136, 6.303, 11.137]]}}, "run_times": ["melt and quench on a learned NEP in LAMMPS, and an anneal on PET-MAD-S 1.6, 6 runs (96 to 104 atoms): 880 to 1,081 s each on 4 vCPUs (AMD EPYC).", "r²SCAN+rVV10 relaxation in VASP, 6 runs (96 to 104 atoms): 1,022 to 2,122 s each on 16 vCPUs (AMD EPYC).", "r²SCAN response to a field in VASP, 2 runs (96 atoms): 2,512 to 2,658 s each on 16 vCPUs (AMD EPYC).", "r²SCAN+rVV10 force constants in VASP, 2 runs (96 atoms): 553 to 613 s each on 16 vCPUs (AMD EPYC).", "r²SCAN+rVV10 elastic constants in VASP, 6 runs (96 to 104 atoms): 813 to 1,648 s each on 16 vCPUs (AMD EPYC, Intel Xeon).", "HSE06 levels in VASP, 4 runs (96 to 104 atoms): 164 to 325 s each on 16 vCPUs (AMD EPYC, Intel Xeon).", "r²SCAN optical spectrum in VASP, 4 runs (96 to 104 atoms): 478 to 1,104 s each on 16 vCPUs (AMD EPYC, Intel Xeon).", "r²SCAN response to a field in VASP, with no result, 2 runs: 160 to 8,239 s each on 16 vCPUs (AMD EPYC)."]}